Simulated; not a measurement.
{"formula": "Ba4OCl6", "space_group": "P6_3mc", "property": "refractive index and optical absorption", "method": {"name": "r²SCAN+rVV10 by independent particles, moved to HSE06's gap, without excitons, local fields, phonons or spin–orbit coupling", "program": "dft", "known_error": "In our tests on 54 crystals with direct gaps over 1.2 eV, it missed the refractive index measured below the gap by 3% on average, while Abbe numbers were about a quarter too high, and absorption near the edge was often only half the measured."}, "notes": ["The remaining notes are on the crystal's structure and ground state.", "The gap of a halide in r²SCAN+rVV10 is typically 25 to 35% too narrow, by our tests."], "structure": {"cell": {"a": 9.968, "c": 7.487}, "sites": [["Ba", "2b", "1/3", "2/3", 0], ["Ba", "6c", 0.1955, 0.8045, 0.4349], ["O", "2b", "1/3", "2/3", 0.3333], ["Cl", "6c", 0.1448, 0.8552, 0.0325], ["Cl", "6c", 0.4716, 0.5284, 0.7199]], "relaxed_in": "r²SCAN+rVV10", "starting_structure": "a measured one from the Crystallography Open Database"}, "values": {"refractive_index_at_long_wavelengths": 1.75, "electronic_permittivity": 3.05, "refractive_index_at_589_nm": 1.77, "birefringence_at_long_wavelengths": 0.002, "birefringence_at_589_nm": 0.002, "abbe_number": 46, "onset_of_direct_absorption_at_1_per_μm_eV": 6.19, "onset_above_band_gap_eV": 0.23, "onset_of_direct_absorption_at_10_per_μm_eV": 6.59, "direct_absorption_at_589_nm_per_μm": 0, "efficiency_of_an_ideal_solar_cell_0.5_μm_thick_by_direct_absorption_percent": 0.0}, "ground_state": {"method": "r²SCAN+rVV10", "program": "dft", "energy_above_hull_meV_per_atom": 0, "magnetic_order": "none"}, "notes_on_the_results": {"notes": ["Every transition is moved up by 0.90 eV, which makes the least direct gap 6.07 eV, as in HSE06. The band gap in HSE06 is 5.96 eV, and without phonons nothing is absorbed between the two.", "The transition across r²SCAN+rVV10's least direct gap, at Γ, is weak: its Kane energy 2|p|²/m is 0.74 eV, as a mean over polarisations (1.1 across c and 0.00 along c). That is summed over the 2 transitions within about 0.03 eV of the lowest. The first transition at that point whose mean Kane energy is 1 eV or more lies 1.15 eV higher.", "The polarisations' onsets lie close together: their spread, from where one reaches 1 per μm to where all do, is 0.07 eV.", "Up to 13 eV, the mean ε₂, smoothed, has a peak of 6.4 at 9.0 eV.", "The onsets share the error of HSE06's gap. In our tests on crystals other than halides to which it gave 4 to 6 eV, HSE06 missed 14 measured band gaps by 0.4 eV on average, nearly always too narrow, and 28 edges of absorption by as much, either way."]}, "run_times": {"this_property": ["HSE06 single point with band energies (22 atoms, 12 k-points, bands at 4 k-points): 46 s on 16 vCPUs (AMD EPYC).", "r²SCAN+rVV10 single point with independent-particle optics, 2 runs (22 atoms, 36 k-points): 2.1 min (1 k-point for the optics, 103 empty bands) and 31 min (153 empty bands) on 4 vCPUs.", "Together these used 2.4 vCPU-hours."]}}